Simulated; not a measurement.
{"formula": "MgHf3Zr4N8", "space_group": "R-3m", "property": "relaxed structure and formation energy", "method": {"name": "r²SCAN", "program": "dft", "known_error": "On compounds other than oxides and halides in our tests, it missed measured formation enthalpies by 0.06 eV per atom and volumes by 1.6% on average. Its competing phases and elements may have used any of our builds. Put on one zero, their energies agreed within 0.13 meV per atom in nine of ten, but about one magnetic run in fifty ended in another state."}, "notes": ["A learned potential took the relaxation's first steps, and DFT finished it. No distortion of lower symmetry was looked for, except any that an order of spins or orbitals brings, so the crystal may be unstable against one.", "The values with spin–orbit coupling rest on a further run, with no atom moved. All the others leave it out.", "The hull is built from a list of measured and predicted phases of these elements, in the same method. Most of those were relaxed by a learned potential and then loosely by DFT, which in a few left the potential's cell as it was.", "In our tests the cohesive energies of 22 transition metals missed by 0.4 eV per atom on average, and a compound carries its elements' errors in proportion.", "The states at the Fermi level are averaged over about 0.1 eV.", "A label such as Zr1 counts that element's sites, in the structure's order.", "The formation energy is relative to hcp Mg, hcp Hf, ω-Zr (lower in r²SCAN than its usual form) and N₂ molecules.", "Our list of phases has no other structure of this formula, so none was compared."], "values": {"formation_energy_eV_per_atom": -1.858, "energy_above_hull_meV_per_atom": 36, "cohesive_energy_eV_per_atom": 6.97, "band_gap_eV": 0.0, "states_at_fermi_level_per_eV_per_atom": 0.27, "unenhanced_sommerfeld_coefficient_mJ_per_K2_per_mol_of_atoms": 0.64, "density_g_per_cm3": 9.21, "volume_Å3_per_atom": 11.69, "magnetic_order": "none", "formation_energy_with_spin_orbit_eV_per_atom": -1.856, "band_gap_with_spin_orbit_eV": 0.0, "states_at_fermi_level_with_spin_orbit_per_eV_per_atom": 0.27, "dimensions_of_bonding": 3, "is_polar": false, "nearest_neighbours_Å": {"Hf–N": 2.24, "Mg–N": 2.24, "Zr–N": 2.3}, "neighbours": {"Mg": "6 N at 2.24 Å [MgN₆ octahedron]", "Hf": "6 N at 2.24 Å, 4 Hf at 3.20 Å, 2 Mg at 3.20 Å and 6 Zr at 3.22 Å [HfN₆ octahedron]", "Zr1": "6 N at 2.30 Å, 6 Zr at 3.20 Å and 6 Hf at 3.22 Å [ZrN₆ octahedron]", "Zr2": "6 N at 2.30 Å, 6 Zr at 3.20 Å, 4 Hf at 3.22 Å and 2 Mg at 3.22 Å [ZrN₆ octahedron]", "N1": "3 Hf at 2.24 Å and 3 Zr at 2.30 Å", "N2": "1 Mg at 2.24 Å, 2 Hf at 2.24 Å and 3 Zr at 2.30 Å"}, "lowest_mixture_of_other_formulas": [{"formula": "HfZrN2", "space_group": "P6_3/mmc", "share_of_atoms": 0.625, "formation_energy_eV_per_atom": -1.97, "structure_is_from": "Alexandria"}, {"formula": "MgZr3N4", "space_group": "Pm-3m", "share_of_atoms": 0.25, "formation_energy_eV_per_atom": -1.813, "structure_is_from": "our own calculations"}, {"formula": "MgHfN2", "space_group": "I4_1/amd", "share_of_atoms": 0.125, "formation_energy_eV_per_atom": -1.68, "structure_is_by_analogy": true}], "energy_above_that_mixture_meV_per_atom": 36}, "structure": {"cell": {"a": 6.406, "c": 15.786}, "sites": [["Mg", "3a", 0, 0, 0], ["Hf", "9e", 0.5, 0, 0], ["Zr", "3b", 0, 0, 0.5], ["Zr", "9d", 0.5, 0, 0.5], ["N", "6c", 0, 0, 0.2534], ["N", "18h", 0.167, 0.833, 0.5865]], "relaxed_in": "r²SCAN", "before_relaxation": {"source": "a calculated one from the Alexandria database", "space_group": "R-3m", "cell": {"a": 6.43, "c": 15.916}, "sites": [["Mg", "3a", 0, 0, 0], ["Hf", "9e", 0.5, 0, 0], ["Zr", "3b", 0, 0, 0.5], ["Zr", "9d", 0.5, 0, 0.5], ["N", "6c", 0, 0, 0.2544], ["N", "18h", 0.1665, 0.8335, 0.5874]]}}, "notes_on_the_results": {"notes": ["Through its 6 N, Mg shares edges with 6 Hf and 6 Zr, and corners with 6 Zr. Through its 6 N, Hf shares edges with 2 Mg, 4 Hf and 6 Zr, and corners with 6 Zr. Through its 6 N, Zr1 shares edges with 6 Hf and 6 Zr, and corners with 6 Mg. Through its 6 N, Zr2 shares edges with 2 Mg, 4 Hf and 6 Zr, and corners with 6 Hf.", "No lower state came from starting with parallel or opposed spins."]}, "run_times": {"relaxation_and_ground_state": ["The learned potential PET-MAD, first guess at the structure, which DFT may not use (16 atoms): 17 s on 4 vCPUs (AMD EPYC).", "r²SCAN single point, 6 runs (16 atoms): from 14 s (6×6×6 k-mesh, light settings) to 34 s (6×6×6 k-mesh, spin-polarised, light settings) on 4 vCPUs (Intel Xeon), summing to 2.5 min.", "r²SCAN single point, 5 runs: from 8 s (16 atoms, 6×6×6 k-mesh, spin-polarised, light settings) to 11 s (32 atoms, 108 k-points, spin-polarised, light settings) on 16 vCPUs (AMD EPYC), summing to 51 s.", "r²SCAN relaxation (16 atoms, 6×6×6 k-mesh, 6 steps): 9 s on 16 vCPUs (AMD EPYC).", "r²SCAN single point with band energies (16 atoms, 6×6×6 k-mesh, bands at 116 k-points): 8 s on 16 vCPUs (AMD EPYC).", "r²SCAN single point with density of states (16 atoms, 100 k-points, 800-point k-mesh for the density of states): 7 s on 16 vCPUs (AMD EPYC).", "r²SCAN+SOC single point with density of states (16 atoms, 100 k-points, 800-point k-mesh for the density of states): 35 s on 16 vCPUs (AMD EPYC).", "Together these used 40 vCPU-minutes."]}}